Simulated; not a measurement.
{"formula": "Sr2CrN3", "space_group": "P-1", "property": "point defect", "of": {"defect": "Sr vacancy", "site": ["Sr", "2i", 0.3416, 0.557, 0.3032]}, "method": {"name": "HSE06 supercell at one k-point, with the atoms held where r²SCAN left them after a search in PBEsol, and corrected for its size", "program": "VASP 6.6.1, with our DFT code for the band gap and the permittivities, and pydefect 0.10.1 for the correction", "known_error": "This sort of defect wasn't checked systematically, but donors' levels deeper than 0.1 eV were 0.3 eV from measured ones on average, and anion vacancies' 0.5 eV."}, "caution": "Some of these results are doubtful; see the notes after them.", "values": {"stable_charges": null, "transition_levels": null}, "structure": {"cell": {"a": 5.716, "b": 5.952, "c": 6.644, "alpha": 72.94, "beta": 67.99, "gamma": 64.38}, "sites": [["Sr", "2i", 0.0839, 0.1851, 0.1699], ["Sr", "2i", 0.3416, 0.557, 0.3032], ["Cr", "2i", 0.3617, 0.0575, 0.6819], ["N", "2i", 0.1327, 0.3542, 0.7372], ["N", "2i", 0.3089, 0.9163, 0.4923], ["N", "2i", 0.4003, 0.8377, 0.909]], "relaxed_in": "r²SCAN", "starting_structure": "a measured one from the Crystallography Open Database"}, "ground_state": {"method": "r²SCAN", "program": "our DFT code", "energy_above_hull_meV_per_atom": 0, "magnetic_order": "none"}, "notes_on_the_results": {"notes": ["Charges from +2 to −2 were calculated, in a supercell of 60 atoms whose images lie 9.5 Å apart. There, at one mean-value k-point, away from Γ, VASP relaxed 16 defect structures with PBEsol, and then, with r²SCAN, the best at each charge that the defect held. A relaxation stops, often at its first step in the second functional, once it is predicted to gain under 4 meV more in the first or 8 meV in the second, and that gain is counted. One that runs out of steps may have up to 50 meV left. The size correction (after Kumagai and Oba) uses a static permittivity of 14.7 to 16.5 by axis. Of two sites it is on the one that is lowest at a charge of 0, by 0.57 eV in PBEsol. Its other charges were started only there, and on another site its levels may differ.", "VASP then ran HSE06 on three of the defect's structures and on the perfect cell, with the atoms held. Those are the states that were stable in r²SCAN or might become so, and the hybrid hasn't tested any other charge. The valence-band top is the perfect cell's highest level, moved by r²SCAN's step from its k-point to the true top, and the gap of 2.0 eV is HSE06's by our DFT code.", "Its levels in HSE06 aren't settled, since not every run finished soundly.", "Counting from the valence-band top, the study from r²SCAN's energies, in the same gap, has (0/−1) not settled; (−1/−2) at 1.01 eV. Not all of that study's levels are settled.", "These further numbers aren't settled. By HSE06's own states, at −1 and −2, (−1/−2) lies 0.84 eV above the valence-band top.", "The remaining notes are on the crystal's structure and ground state.", "At its size, the gap in r²SCAN is typically 20 to 40% too narrow, by our tests, and can be under half the real one."]}, "run_times": {"this_property": ["Our DFT code, r²SCAN single point (12 atoms, 48 k-points): 9 s on 4 vCPUs (AMD EPYC).", "Our DFT code, HSE06 single point with band energies (12 atoms, 100 k-points, bands at 6 k-points): 2.6 min on 16 vCPUs (AMD EPYC).", "Our DFT code, r²SCAN single point with band energies (12 atoms, 100 k-points, bands at 4 k-points): 16 s on 4 vCPUs (AMD EPYC).", "Our DFT code, r²SCAN DFPT Γ-point phonons, permittivity and Born charges with their ground state (12 atoms, 120 k-points, further k-points of its own for the field's response): 59 s on 16 vCPUs (AMD EPYC).", "pydefect, finite-size charge corrections, 16 runs: 2 to 4 s each on 4 vCPUs, summing to 36 s.", "Its runs, timed or not, include those on the perfect crystal, and the semilocal search for the defect's structures."]}}